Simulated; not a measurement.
{"formula": "LaNiGe2", "space_group": "Cmcm", "property": "plasma frequency and Fermi velocity", "method": {"name": "r²SCAN", "program": "The DFT code and BoltzTraP2 26.3.1", "known_error": "In our tests on 28 metals, its plasma frequencies missed the measured ones by 13% in the median and were mostly too high, most of all in the magnets Fe and FeSn, at 1.7 and 2.6 times the measured."}, "notes": ["BoltzTraP2 interpolated the bands from 572 irreducible k-points. The sums over the Fermi surface are at 300 K, without spin–orbit coupling. The plasma frequency is Drude's, unscreened. All electrons are taken to have one mean free path λ, which isn't calculated. Correlations that make electrons heavier are left out."], "structure": {"cell": {"a": 4.329, "b": 16.856, "c": 4.238}, "sites": [["La", "4c", 0, 0.1089, 0.25], ["Ni", "4c", 0, 0.3168, 0.25], ["Ge", "4c", 0, 0.4566, 0.25], ["Ge", "4c", 0, 0.75, 0.25]], "relaxed_in": "r²SCAN", "starting_structure": "a calculated one from the Materials Project"}, "values": {"plasma_frequency_eV": 4.19, "rms_fermi_velocity_1e5_m_per_s": 5.36, "resistivity_times_mean_free_path_1e-16_ohm_m2": 16.0, "lowest_plasma_frequency_eV": 3.24, "highest_plasma_frequency_eV": 4.64, "resistivity_times_mean_free_path_along_best_axis_1e-16_ohm_m2": 13.0, "resistivity_times_mean_free_path_along_worst_axis_1e-16_ohm_m2": 25.2}, "ground_state": {"method": "r²SCAN", "program": "dft", "energy_above_hull_meV_per_atom": 0, "magnetic_order": "none"}, "notes_on_the_results": {"notes": ["The plasma frequency is 4.64 eV along c, 4.54 along a and 3.24 along b, with a root mean square of 4.19.", "The resistivity times λ is 13.0 × 10⁻¹⁶ Ω m² along c, 14.0 along a and 25.2 along b, with a harmonic mean of 16.0."]}, "run_times": {"this_property": ["r²SCAN single point with band energies (8 atoms, 270 k-points, bands at 88 k-points): 27 s on 4 vCPUs (AMD EPYC).", "r²SCAN single point with band energies, 4 runs (8 atoms, 270 k-points): from 13 s (bands at 320 k-points) to 30 s (bands at 572 k-points) on 16 vCPUs, summing to 78 s.", "BoltzTraP2, band interpolation and Boltzmann transport, 3 runs (8 atoms, 5 bands): from 4 s (88 irreducible k-points) to 5 s (572 irreducible k-points) on 4 vCPUs (AMD EPYC), summing to 14 s.", "Together these used 24 vCPU-minutes."]}}